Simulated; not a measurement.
{"formula": "NdScO3", "space_group": "Pnma", "property": "relaxed structure and formation energy", "method": {"name": "r²SCAN", "program": "our DFT code", "known_error": "On compounds of trivalent lanthanides with 4f in the core in our tests, it missed measured volumes by 1.5% and five formation enthalpies by 0.1 eV per atom on average. Its competing phases and elements may have used one too. Put on one zero, their energies agreed within 0.13 meV per atom in nine of ten, but about one magnetic run in fifty ended in another state."}, "notes": ["A learned potential took the relaxation's first steps, and DFT finished it. No distortion of lower symmetry was looked for, except any that an order of spins or orbitals brings, so the crystal may be unstable against one.", "The hull is built from a list of measured and predicted phases of these elements, in the same method. Most of those were relaxed by a learned potential and then loosely by DFT, which in a few left the potential's cell as it was.", "A label such as O1 counts that element's sites, in the structure's order.", "The formation energy is relative to double hcp Nd, hcp Sc (ferromagnetic in r²SCAN, unlike the real metal; the moments lower that metal by about 40 meV per Sc atom) and O₂ molecules.", "Nd is calculated as trivalent, with its 4f electrons held in the core, so their moment and levels are left out. Its PAW file is pslibrary's, regenerated with an added f projector that was set by agreement with VASP.", "Holding 4f in the core leaves false steps in formation energy from one lanthanide to the next. In our tests against measurement, and relative to La₂O₃, the sesquioxides in plain r²SCAN are bound too weakly by 0.4 eV for each Pr, 0.25 for Nd and 0.1 for Sm, and too strongly by up to 0.1 for Tb to Er and 0.2 for Tm. Gd's and Lu's, with 4f in the valence, are 0.15 and 0.2 too weak on that scale. The steps are smaller in alloys. The energy above the hull mostly cancels these steps. A frozen 4f shell overstates the lanthanides' contraction. In our r²SCAN tests against measured cells, insulators' volumes were typically 2% too large with Pr or Nd and 1 to 2% too small with Dy to Tm, against 0.5% too large with Y, La or Lu.", "The gap in r²SCAN is usually too narrow, but the 4f levels that are left out, above all Pr's and Tb's, can really lie inside a wide gap, and make the real one narrower still."], "structure": {"cell": {"a": 5.8, "b": 8.019, "c": 5.578}, "sites": [["Nd", "4c", 0.0565, 0.25, 0.4844], ["Sc", "4a", 0, 0, 0], ["O", "4c", 0.4603, 0.25, 0.6081], ["O", "8d", 0.2001, 0.5571, 0.699]], "relaxed_in": "r²SCAN", "before_relaxation": {"source": "a measured one from the Crystallography Open Database", "space_group": "Pnma", "cell": {"a": 5.777, "b": 8.007, "c": 5.581}, "sites": [["Nd", "4c", 0.0526, 0.25, 0.4872], ["Sc", "4a", 0, 0, 0], ["O", "4c", 0.4573, 0.25, 0.6056], ["O", "8d", 0.1961, 0.5573, 0.6983]]}}, "values": {"formation_energy_eV_per_atom": -3.788, "energy_above_hull_meV_per_atom": 0, "band_gap_eV": 4.92, "gap_is_direct": true, "least_direct_gap_eV": 4.92, "density_g_per_cm3": 6.07, "volume_Å3_per_atom": 12.97, "magnetic_order_without_4f_moments": "none", "dimensions_of_bonding": 3, "is_polar": false, "nearest_neighbours_Å": {"Sc–O": 2.09, "Nd–O": 2.34}, "neighbours": {"Nd": "8 O at 2.34 to 2.86 Å [1 more O at 3.35 Å]", "Sc": "6 O (2 at 2.09 and 4 at 2.11 Å) [ScO₆ octahedron]", "O1": "2 Sc at 2.11 Å (144° apart) and 2 Nd at 2.34 and 2.44 Å", "O2": "2 Sc at 2.09 and 2.11 Å (146° apart) and 3 Nd (1 at 2.38, 1 at 2.63 and 1 at 2.86 Å)"}, "shortest_distances_of_other_pairs_Å": {"Nd–Sc": 3.26, "Nd–Nd": 3.9}, "lowest_mixture_of_other_formulas": [{"formula": "Nd3ScO6", "space_group": "R-3", "share_of_atoms": 0.667, "formation_energy_eV_per_atom": -3.684, "structure_is_by_analogy": true}, {"formula": "Sc2O3", "space_group": "Ia-3", "share_of_atoms": 0.333, "formation_energy_eV_per_atom": -3.857, "structure_is_from": "the Materials Project"}], "energy_above_that_mixture_meV_per_atom": -47}, "measured": ["Measured at an unlisted temperature: a = 5.777 Å, b = 8.007 Å and c = 5.581 Å (Liferovich and Mitchell, Journal of Solid State Chemistry 177, 2188, 2004; COD 1532827). The relaxed volume is 0.5% larger. In the measured cell, the relaxed fractional coordinates put every atom within 0.03 Å of its measured place.", "The measured optical gap is 5.52 eV, extrapolated as a direct edge, at an unstated temperature, by spectroscopic ellipsometry, on a film, taken here to be of the form with space group Pnma (Christen et al., Applied Physics Letters, 2006). The calculation holds the 4f electrons of Nd in the core, and so leaves out their levels, which may set a measured gap.", "The measured melting point is 2491 K, by differential thermal analysis (Uecker et al., arXiv:1304.1631, 2013).", "The measured highest Raman-active phonon that isn't an LO mode is 667 cm⁻¹, at room temperature, by Raman scattering, on a single crystal (Chaix-Pluchery and Kreisel, arXiv:1005.4291, 2010).", "The measured static permittivity is 24.6, a mean over directions, at room temperature, by capacitance measurement, on a single crystal (Coh et al., arXiv:1005.2767, 2010).", "The measured static permittivity is 21.5, along a, at room temperature, by capacitance measurement, on a single crystal (Coh et al., arXiv:1005.2767, 2010). In this crystal's measurements the axes have been renamed where needed, so that they should be the calculated cell's. The papers may name them otherwise.", "The measured static permittivity is 26.9, along b, at room temperature, by capacitance measurement, on a single crystal (Coh et al., arXiv:1005.2767, 2010). In this crystal's measurements the axes have been renamed where needed, so that they should be the calculated cell's. The papers may name them otherwise.", "The measured static permittivity is 25.5, along c, at room temperature, by capacitance measurement, on a single crystal (Coh et al., arXiv:1005.2767, 2010). In this crystal's measurements the axes have been renamed where needed, so that they should be the calculated cell's. The papers may name them otherwise.", "The measured elastic constants include C₁₁ = 307 GPa, C₁₂ = 130.3 GPa, C₁₃ = 146.7 GPa, C₃₃ = 307.9 GPa, C₄₄ = 89.5 GPa and C₆₆ = 107.8 GPa, by resonant ultrasound spectroscopy, on a single crystal (Pestka et al., AIP Advances, 2011). In this crystal's measurements the axes have been renamed where needed, so that they should be the calculated cell's. The papers may name them otherwise.", "Measured: density 6.122 g/cm³ (perovskite, from unit-cell volume).", "Measured: volume 12.91 Å³/atom (diffraction)."], "notes_on_the_results": {"notes": ["Through its 8 O, Nd shares faces with 2 Sc, edges with 4 Nd and 4 Sc, and corners with 6 Nd and 2 Sc. Through its 6 O, Sc shares faces with 2 Nd, edges with 4 Nd, and corners with 2 Nd and 6 Sc (Sc–O–Sc 144 to 146°).", "Learned potentials relaxed some other structures of this formula and put them higher, and DFT didn't calculate them. The nearest are in space groups P6_3cm and P6_3/mmc, and are estimated to lie about 70 and 85 meV per atom higher.", "The relaxed crystal is itself among the listed phases, one from the Materials Project, and the Materials Project or the COD lists a sample in its space group.", "No moments survive from a start with parallel spins.", "The band gap is direct, at Γ."]}, "run_times": {"relaxation_and_ground_state": ["The learned potential PET-OMat, first guess at the structure, which DFT may not use (20 atoms): 8 s on 4 vCPUs (AMD EPYC).", "Our DFT code, r²SCAN single point, 2 runs (20 atoms): 16 s (36 k-points, spin-polarised) and 18 s (150 k-points) on 4 vCPUs (AMD EPYC).", "Our DFT code, r²SCAN relaxation (20 atoms, 36 k-points, 5 steps): 16 s on 4 vCPUs (AMD EPYC).", "Our DFT code, r²SCAN single point with band energies (20 atoms, 36 k-points, bands at 72 k-points): 9 s on 16 vCPUs (AMD EPYC).", "Our DFT code, r²SCAN single point with band energies (20 atoms, 36 k-points, bands at 4 k-points): 8 s on 4 vCPUs (AMD EPYC).", "Together these used 6.8 vCPU-minutes."]}}